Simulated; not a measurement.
{"formula": "In3Se4", "space_group": "C2/m", "property": "plasma frequency and Fermi velocity", "method": {"name": "r²SCAN+rVV10", "program": "The DFT code and BoltzTraP2 26.3.1", "known_error": "In our tests on 28 metals, its plasma frequencies missed the measured ones by 13% in the median and were mostly too high, most of all in the magnets Fe and FeSn, at 1.7 and 2.6 times the measured."}, "notes": ["BoltzTraP2 interpolated the bands from 352 irreducible k-points. The sums over the Fermi surface are at 300 K, without spin–orbit coupling. The plasma frequency is Drude's, unscreened. All electrons are taken to have one mean free path λ, which isn't calculated. Correlations that make electrons heavier are left out."], "caution": "The crystal's structure or ground state is in some doubt; see the notes after the results.", "values": {"plasma_frequency_eV": 2.74, "rms_fermi_velocity_1e5_m_per_s": 6.68, "resistivity_times_mean_free_path_1e-16_ohm_m2": 45.9, "lowest_plasma_frequency_eV": 1.5, "highest_plasma_frequency_eV": 3.49, "resistivity_times_mean_free_path_along_best_axis_1e-16_ohm_m2": 27.7, "resistivity_times_mean_free_path_along_worst_axis_1e-16_ohm_m2": 152}, "structure": {"cell": {"a": 14.485, "b": 3.972, "c": 6.841, "beta": 113.22}, "sites": [["In", "2a", 0, 0, 0], ["In", "4i", 0.2698, 0, 0.289], ["Se", "4i", 0.1241, 0, 0.4575], ["Se", "4i", 0.3609, 0, 0.0048]], "relaxed_in": "r²SCAN+rVV10", "starting_structure": "a calculated one from the Alexandria database"}, "ground_state": {"method": "r²SCAN+rVV10", "program": "dft", "energy_above_hull_meV_per_atom": 50, "magnetic_order": "none"}, "notes_on_the_results": {"notes": ["The plasma frequency is 3.49 eV along b, 2.84 along a and 1.50 normal to the ab plane, with a root mean square of 2.74. On their own k-mesh, these sums have 0.17 states per eV and atom at the Fermi level.", "The resistivity times λ is 27.7 × 10⁻¹⁶ Ω m² along b, 44.0 along a and 152 normal to the ab plane, with a harmonic mean of 45.9.", "The remaining notes are on the crystal's structure and ground state.", "Another structure of this formula, one from Alexandria in space group R-3m, lies 38 meV per atom below the crystal."]}, "run_times": {"this_property": ["r²SCAN+rVV10 single point with band energies, 3 runs (7 atoms, 288 k-points): from 9 s (bands at 352 k-points) to 12 s (bands at 320 k-points) on 16 vCPUs (AMD EPYC), summing to 31 s.", "BoltzTraP2, band interpolation and Boltzmann transport, 2 runs (7 atoms, 2 bands): 5 s (121 irreducible k-points) and 5 s (352 irreducible k-points) on 4 vCPUs (AMD EPYC).", "Together these used 8.9 vCPU-minutes."]}}